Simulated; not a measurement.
{"formula": "Au6InSb", "space_group": "P4/mmm", "property": "orbital make-up of the electronic states", "method": {"name": "r²SCAN, with Löwdin's projections of the states", "program": "our DFT code", "known_error": "In our tests on 61 crystals, our DFT code and VASP agreed within 0.05 eV on a centre and 1 point on a share nine times in ten, but another choice of orbitals often changes a share by 10 to 60% of itself, and typically moves a centre by 0.1 eV, or by 0.3 for an early metal's d and 0.7 for a metal's p."}, "notes": ["Our DFT code projects the states on free atoms' orbitals, made orthogonal by Löwdin's method, and our own script averages over energy, so counts and shares are approximate.", "A shell's centre is the mean energy of the middle 80% of its filled states, over all its element's atoms, and its marks are the means around their 10% and 90% points. Its count includes its share of the bonds, so a formally empty shell has one too.", "Energies are from the Fermi level, and states are counted down to −12 eV, or −17 for In 5s, In 5p, Sb 5s and Sb 5p. A shell may have gaps between its marks, so its centre is a mean and needn't be a level. Weight in a distant band can pull a mark far out, and the centre too.", "Densities of states are of both spins, and are converged to about 5%, except beside narrow peaks and in dips. Those at the Fermi level are averaged over about 0.1 eV, so beside a steep edge they take in its tail.", "The rest of the states lies in shells that aren't named, such as most elements' outer s, or in no orbital, as between the atoms. Most metals' empty p shells aren't projected on, so their neighbours' counts and shares take in part of that weight.", "These states are calculated without spin–orbit coupling, which would split Au 5d, In 5p and Sb 5p."], "caution": "The crystal's structure or ground state is in some doubt; see the notes after the results.", "values": {"filled_shells": {"Au 5d": {"electrons_per_atom": 9.7, "centre_eV": -4.52, "lower_mark_eV": -6.2, "upper_mark_eV": -2.8}, "In 5s": {"electrons_per_atom": 1.3, "centre_eV": -6.24, "lower_mark_eV": -9.1, "upper_mark_eV": -1.0}, "In 5p": {"electrons_per_atom": 2.4, "centre_eV": -4.39, "lower_mark_eV": -7.6, "upper_mark_eV": -0.6}, "Sb 5s": {"electrons_per_atom": 1.9, "centre_eV": -9.19, "lower_mark_eV": -11.4, "upper_mark_eV": -2.3}, "Sb 5p": {"electrons_per_atom": 3.5, "centre_eV": -3.89, "lower_mark_eV": -7.1, "upper_mark_eV": -0.5}}, "states_at_the_fermi_level_per_eV_per_atom": 0.33, "mean_states_per_eV_per_atom_in_ranges_from_the_fermi_level": {"−1.5 to 0 eV": 0.44, "−0.3 to 0 eV": 0.4, "0 to 0.3 eV": 0.28, "0 to 1.5 eV": 0.28}, "shares_at_the_fermi_level_percent": {"Au 5d": 20, "Sb 5p": 20, "In 5p": 15, "In 5s": 7, "Sb 5s": 4, "the rest": 34}, "states_at_the_fermi_level_per_eV_per_atom_of_its_element": {"Au 5d": 0.09, "In 5s": 0.19, "In 5p": 0.39, "Sb 5s": 0.1, "Sb 5p": 0.54}}, "structure": {"cell": {"a": 4.175, "c": 8.712}, "sites": [["Au", "1a", 0, 0, 0], ["Au", "1b", 0, 0, 0.5], ["Au", "4i", 0, 0.5, 0.24], ["In", "1c", 0.5, 0.5, 0], ["Sb", "1d", 0.5, 0.5, 0.5]], "relaxed_in": "r²SCAN", "starting_structure": "a calculated one from the Alexandria database"}, "ground_state": {"method": "r²SCAN", "program": "our DFT code", "energy_above_hull_meV_per_atom": 86, "magnetic_order": "none"}, "notes_on_the_results": {"notes": ["Within 1.5 eV of the Fermi level the density of states, per eV and atom and averaged over about 0.1 eV, is highest (0.61) at −1.25 eV. It stays above half of that from −1.58 to −0.48 eV, which reaches beyond those 1.5 eV. Within 1.5 eV of the Fermi level it is lowest (0.23) at +0.40 eV.", "The remaining notes are on the crystal's structure and ground state.", "Another structure of this formula, one from Alexandria in space group I4/mmm, lies 27 meV per atom below the crystal."]}, "run_times": {"this_property": ["Our DFT code, r²SCAN single point with density of states (8 atoms, 324 k-points, 2,048-point k-mesh for the density of states): 30 s on 16 vCPUs (Intel Xeon)."]}}